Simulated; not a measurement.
{"formula": "Lu3Al5O12", "space_group": "Ia-3d", "property": "point defect", "of": {"defect": "interstitial Lu"}, "method": {"name": "r²SCAN supercell at one k-point, searched from several starting structures in PBEsol, relaxed in VASP, given its energies by single points in our DFT code, corrected for its size, and set against HSE06's band edges", "program": "VASP 6.6.1 for the supercells' structures, with our DFT code for their energies, our DFT code for the band edges and the permittivity, and pydefect 0.10.1 for the correction", "known_error": "This sort of defect wasn't checked systematically, but donors' levels deeper than 0.1 eV were 0.4 eV from measured ones on average, and anion vacancies' 0.6 eV; formation energies were 0.5 eV off for Schottky and Frenkel pairs, nearly all in halides, and a like calculation of neutral oxygen vacancies was 0.8 eV off. All those tests but the oxygen vacancies' had VASP's energies for the supercells, and not our DFT code's. The cells weren't relaxed again in our DFT code, which would usually change the energies only slightly. A capture's relaxation and emission peak are more sensitive to that."}, "notes": ["Charges from +3 to +1 were calculated, in a supercell of 80 atoms whose images lie 10.3 Å apart. There, at one mean-value k-point, away from Γ, VASP relaxed nine defect structures with PBEsol, and then, with r²SCAN, the best at each charge that the defect held. A relaxation stops, often at its first step in the second functional, once it is predicted to gain under 4 meV more in the first or 8 meV in the second, and that gain is counted. One that runs out of steps may have up to 50 meV left. The size correction (after Kumagai and Oba) uses a static permittivity of 11.7.", "The remaining notes are on the crystal's structure and ground state.", "The gap in r²SCAN is typically 20 to 30% too narrow, by our tests."], "caution": "Some of these results are doubtful; see the notes after them.", "values": {"host_band_gap_eV": 6.64, "stable_charges": [3, 2, 1, 0], "further_charges_may_be_stable": true, "transition_levels": [{"charges": "+3/+2", "above_valence_band_eV": 4.88, "below_conduction_band_eV": 1.75}, {"charges": "+2/+1", "above_valence_band_eV": 6.02, "below_conduction_band_eV": 0.62}, {"charges": "+1/0", "above_valence_band_eV": null, "below_conduction_band_eV": null}], "formation_energy_with_fermi_level_at_valence_band_top_eV": {"+3": -5.74, "+2": -0.86, "+1": 5.16, "0": null}, "formation_energy_with_fermi_level_in_mid_gap_eV": 4.21, "growth_for_these_energies": {"favours_the_defect": "most", "chemical_potentials_from_elements_at_0_K_eV": {"Lu": -1.36}, "in_equilibrium_with": ["solid LuAl₃ from the Materials Project", "solid Lu₂O₃ from the Materials Project"]}, "opposite_growth": {"chemical_potentials_from_elements_at_0_K_eV": {"Lu": -8.27}, "in_equilibrium_with": ["O₂ gas at 1000 K and 1 bar", "solid Al₂O₃ from the Materials Project"], "adds_to_formation_energy_eV": 6.91}, "unpaired_electrons": {"+3": 0, "+2": 1, "+1": 0}, "capture_of_a_carrier": {"charge_before": 2, "captures": "hole", "zero_phonon_line_eV": 4.88, "relaxation_energy_eV": 1.22, "mean_phonon_energy_meV": null, "huang_rhys_factor": null, "classical_barrier_to_nonradiative_capture_eV": null, "emission_peak_if_radiative_eV": 3.66, "emission_width_at_300_K_eV": 0.71}}, "structure": {"cell": {"a": 11.898}, "sites": [["Lu", "24c", 0.125, 0, 0.25], ["Al", "16a", 0, 0, 0], ["Al", "24d", 0.375, 0, 0.25], ["O", "96h", 0.0298, 0.0522, 0.6495]], "relaxed_in": "r²SCAN", "starting_structure": "a calculated one from the Materials Project"}, "ground_state": {"method": "r²SCAN", "program": "our DFT code", "energy_above_hull_meV_per_atom": 0, "magnetic_order": "none"}, "notes_on_the_results": {"notes": ["Aligned by the mean electrostatic potential, HSE06's valence-band top lies 1.00 eV below r²SCAN's, and its conduction-band bottom 0.35 eV above r²SCAN's, whose gap is 5.29 eV with the supercell's settings. Unless it is said below, a deep level stays put while those edges move, so its depth changes by that edge's shift.", "The formation energies and levels are from single points in our DFT code with r²SCAN, at the same k-point, on the structures that VASP relaxed: the perfect cell's and the defect's at charges of +3, +2 and +1. The elements' energies are our DFT code's too, as the chemical potentials are. The structures, the spins, the orbitals that decide which states count, the band masses and the relaxation that follows a capture are VASP's. So are r²SCAN's own gap and band edges above.", "The level (+1/0) isn't settled: at a charge of 0, its electron might trap itself in so polar a crystal, and no distortion that would trap it was calculated. It isn't known whether the defect can turn negative.", "At a charge of +3, it has 6 O at 2.02 to 2.35 Å, and one Al atom has moved 1.0 Å away from it. At a charge of +2, with one unpaired electron and 92% of the atoms' spin on two Lu, it has 4 O at 2.06 to 2.28 Å, and one Lu atom has moved 1.3 Å away from it. At a charge of +1, it has 4 O at 2.07 to 2.30 Å, and one Lu atom has moved 1.4 Å away from it.", "From its element at 0 K, whatever else that would form, it costs 1.36 eV less.", "At a charge of +2 the defect can capture a hole from the valence-band top, which frees 4.88 eV. The atoms then rearrange, by 25.1 amu^½ Å in mass-weighted distance, and give 1.22 eV to phonons, so the emission peaks at 3.66 eV. Of that relaxation, 0.53 eV is the correction for the cell's size, mostly for the ions' polarisation beyond it. The motion and its forces are only those within the cell. An atom moves by 1.5 Å or more, so that distance is too long if a like site lies nearer. By the forces that set off that motion, the phonons' mean energy is 61 meV, and so the Huang–Rhys factor is 20. That makes the band 0.64 eV wide at half its height in the cold, and 0.71 eV at 300 K. The two states' parabolas cross 2.7 eV up, which is the classical barrier to capture without light. Any error in HSE06's gap passes into these energies. One pair of parabolas doesn't describe so long a move, so the phonons' energy, the Huang–Rhys factor and the barrier can't be trusted. In our tests in GaN, this method's emission peaks were 0.15 to 0.9 eV too low.", "These further numbers aren't settled. With a calculated band mass of 0.98 free-electron masses, a hydrogen-like model would bind the electron at a charge of 0 by roughly 0.099 eV.", "These numbers aren't settled, and are only for information. With the Fermi level at the valence-band top, the formation energy came out at 11.70 eV or less at a charge of 0. A bound isn't a run's energy, but that of the next charge with a weakly bound carrier added.", "O₂ is taken as no richer than at 1000 K and 1 bar, and all else is at 0 K. With the Fermi level less than 1.91 eV above the valence-band top its energy is below zero, so it would form until it had pushed the Fermi level back.", "The size correction reaches 1.8 eV, so the energy at a charge of +3 is less sure. Each charge's spin was chosen at a k-point that splits degenerate levels, and in PBEsol unless another came close there, so a higher one may be the true one. Only its likeliest places were calculated, so a lower one may have been missed. Only the nearest neighbours are listed, so longer bonds may be left out. HSE06 often makes so wide a gap too narrow, by a few tenths of an eV or, in the widest, by over 2 eV, so levels may lie further from one edge or both than is given, and one just inside the true gap may be missed. The edges' error also passes into the formation energies of charged states, and of those with a shallow or localised carrier."]}, "run_times": {"this_property": ["Our DFT code, r²SCAN single point, 5 runs: from 23 s (81 atoms, 1 k-point, charged cell) to 50 s (81 atoms, 1 k-point, spin-polarised, charged cell) on 4 vCPUs (Intel Xeon), summing to 2.9 min.", "Our DFT code, HSE06 single point (80 atoms, 2×2×2 k-mesh): 4.0 min on 16 vCPUs (Intel Xeon).", "Our DFT code, r²SCAN single point with band energies (80 atoms, 3×3×3 k-mesh, bands at 4 k-points): 29 s on 4 vCPUs (AMD EPYC).", "Our DFT code, r²SCAN DFPT Γ-point phonons, permittivity and Born charges with their ground state (80 atoms, 3×3×3 k-mesh, further k-points of its own for the field's response): 3.8 min on 16 vCPUs (AMD EPYC).", "pydefect, finite-size charge corrections, 14 runs: 2 to 3 s each on 4 vCPUs, summing to 29 s.", "Its runs, timed or not, include those on the perfect crystal, and any on an element, but not those behind its hull of competing phases."]}}